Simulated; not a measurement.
{"formula": "Zn3TeS2", "space_group": "Cc", "property": "point defect", "of": {"defect": "interstitial H"}, "method": {"name": "DD-RSH-CAM supercell at one k-point, with the atoms held where r²SCAN left them after a search in PBEsol, and corrected for its size", "program": "VASP 6.6.1, with our DFT code for the band gap and the permittivities, and pydefect 0.10.1 for the correction", "known_error": "Hydrogen's levels were 0.13 eV from measured ones on average in eight semiconductors."}, "notes": ["Charges from +1 to −1 were calculated, in a supercell of 48 atoms whose images lie 10.5 Å apart. There, at one mean-value k-point, away from Γ, VASP relaxed 13 defect structures with PBEsol, and then, with r²SCAN, the best at each charge that the defect held. A relaxation stops, often at its first step in the second functional, once it is predicted to gain under 4 meV more in the first or 8 meV in the second, and that gain is counted. One that runs out of steps may have up to 50 meV left. The size correction (after Kumagai and Oba) uses a static permittivity of 9.6 to 9.7 by axis.", "VASP then ran DD-RSH-CAM on four of the defect's structures and on the perfect cell, with the atoms held. Those are the states that were stable in r²SCAN or might become so, and the hybrid hasn't tested any other charge. The valence-band top is the perfect cell's highest level, moved by r²SCAN's step from its k-point to the true top, and the gap of 3.1 eV is DD-RSH-CAM's by our DFT code. These values leave out spin–orbit coupling, which narrows the ground state's gap by 0.10 eV. DD-RSH-CAM's share of exact exchange falls from 100% at short range to 16% at long range, which is the inverse of the crystal's electronic permittivity, and is half way between at 0.4 Å.", "Only its likeliest places were calculated, so a lower one may have been missed. Only the nearest neighbours are listed, so longer bonds may be left out.", "The remaining notes are on the crystal's structure and ground state.", "The gap in r²SCAN is typically 20 to 30% too narrow, by our tests."], "values": {"host_band_gap_eV": 3.08, "stable_charges": [1, -1], "transition_levels": [{"charges": "+1/-1", "above_valence_band_eV": 1.8, "below_conduction_band_eV": 1.28}]}, "structure": {"cell": {"a": 6.892, "b": 11.947, "c": 6.883, "beta": 109.35}, "sites": [["Zn", "4a", 0, 0.0813, 0], ["Zn", "4a", 0.0364, 0.2355, 0.5024], ["Zn", "4a", 0.0448, 0.3992, 0.0326], ["Te", "4a", 0.4021, 0.0859, 0.1348], ["S", "4a", 0.4005, 0.2568, 0.6369], ["S", "4a", 0.4021, 0.4171, 0.1359]], "relaxed_in": "r²SCAN", "starting_structure": "a calculated one from the Alexandria database"}, "ground_state": {"method": "r²SCAN", "program": "our DFT code", "energy_above_hull_meV_per_atom": 42, "magnetic_order": "none"}, "notes_on_the_results": {"notes": ["As the Fermi level rises through the gap, the defect's charge goes from +1 to −1. (+1/−1) lies 1.80 eV above the valence-band top and 1.28 eV below the conduction-band bottom. It takes more than one electron at once (negative U), and there the charge 0 lies 0.76 eV higher.", "Counting from the valence-band top, the study from r²SCAN's energies, in HSE06's gap of 2.6 eV, has (+1/−1) at 1.48 eV. That puts (+1/−1) 1.10 eV below HSE06's conduction-band bottom.", "At a charge of +1, it has 1 S at 1.36 Å, and one Zn atom has moved 0.8 Å away from it. At a charge of −1, it has 2 Zn at 1.67 to 1.72 Å."]}, "run_times": {"this_property": ["Our DFT code, r²SCAN DFPT permittivity and Born charges with their ground state (12 atoms, 4×4×4 k-mesh, further k-points of its own for the field's response): 1.8 min on 16 vCPUs (AMD EPYC).", "Our DFT code, RPA@r²SCAN dielectric matrix at one q-point with its ground state (12 atoms, 3 k-points, 1,115 empty bands, 150 eV screening cutoff): 22 s on 16 vCPUs (AMD EPYC).", "Our DFT code, DD-RSH-CAM single point (12 atoms, 36 k-points): 52 s on 16 vCPUs (AMD EPYC).", "Our DFT code, r²SCAN single point (12 atoms, 36 k-points): 11 s on 4 vCPUs (Intel Xeon 6975P-C).", "Our DFT code, HSE06 single point (12 atoms, 36 k-points): 83 s on 16 vCPUs (Intel Xeon).", "Our DFT code, r²SCAN single point with band energies (12 atoms, 80 k-points, bands at 4 k-points): 13 s on 4 vCPUs (Intel Xeon 6975P-C).", "Our DFT code, r²SCAN DFPT Γ-point phonons, permittivity and Born charges with their ground state (12 atoms, 4×4×4 k-mesh, further k-points of its own for the field's response): 1.8 min on 16 vCPUs (AMD EPYC).", "pydefect, finite-size charge corrections, 19 runs: 1 to 3 s each on 4 vCPUs, summing to 40 s.", "Its runs, timed or not, include those on the perfect crystal, and the semilocal search for the defect's structures."]}}